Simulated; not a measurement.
{"formula": "Cs2NaBiF6", "space_group": "Fm-3m", "property": "surface energy and band edges", "of": {"face": "(1 0 0)", "termination": "half a plane of Cs2F2, with NaBiF4 at 2.28 Å beneath it as cut"}, "method": {"name": "r²SCAN on a slab, with HSE06 for the band edges that are marked so", "program": "dft", "known_error": "In our tests on ten faces, ionisation energies were on average 0.4 eV off in HSE06 and 0.8 in r²SCAN, and up to 1.1 and 1.7 too low (MgO), and seven faces' affinities 0.3 and 0.4 eV off on average, and up to 0.9 and 1.2; the surface energy is untested."}, "notes": ["The cut leaves half of one plane on each side, and a face that ends in a whole plane can have very different values.", "The cut breaks 28.6 Cs–F (3.24 Å) and 4.8 Na–F (2.31 Å) bonds per nm², for the two new faces together.", "The slab is bare and stoichiometric. A learned potential (PET-OMat) chose its cut and starting positions, from which r²SCAN relaxed it, with its middle held. A reconstruction may have been missed.", "The remaining notes are on the crystal's structure and ground state.", "Without spin–orbit coupling, the gap in r²SCAN of a compound of Pb, Bi or Po can be far wider than the real one, as it is in PbTe and Bi₂Te₃.", "With spin–orbit coupling a gap in r²SCAN is usually too narrow, so it needn't be nearer the real one than the gap without."], "structure": {"cell": {"a": 9.154}, "sites": [["Cs", "8c", 0.25, 0.25, 0.25], ["Na", "4a", 0, 0, 0], ["Bi", "4b", 0.5, 0.5, 0.5], ["F", "24e", 0.2524, 0, 0]], "relaxed_in": "r²SCAN", "starting_structure": "a measured one from the Crystallography Open Database", "slab": {"atoms": 50, "thickness_A": 22.9, "surface_cell": {"a": 6.47, "b": 6.47, "gamma": 90.0}}}, "values": {"surface_energy_J_per_m2": 0.35, "ionisation_energy_eV": 5.39, "electron_affinity_eV": -0.17, "ionisation_energy_hse06_eV": 6.09, "electron_affinity_hse06_eV": -0.37, "tensile_surface_stress_averaged_over_directions_N_per_m": 0.6, "outer_atoms_move_out_from_slab_middle_A": {"F": 0.04, "Cs": -0.13}}, "ground_state": {"method": "r²SCAN", "program": "dft", "energy_above_hull_meV_per_atom": 0, "magnetic_order": "none"}, "notes_on_the_results": {"notes": ["The values leave out spin–orbit coupling, which takes the crystal's gap from 5.56 to 4.33 eV, and can move both band edges.", "Another cut of this face gives 0.28 J/m², as the mean of its two sides."]}, "run_times": {"this_property": ["The learned potential PET-OMat, first guess at the structure, which DFT may not use (10 atoms): 7 s on 4 vCPUs (Intel Xeon).", "The learned potential PET-OMat, screening and relaxations of candidate slabs, 3 runs (at most 128 atoms): from 69 s (1 face) to 4.9 min (8 faces) on 16 vCPUs (AMD EPYC), summing to 8.2 min.", "r²SCAN single point, 8 runs (cell with vacuum): from 20 s (40 atoms, 12 k-points) to 45 s (60 atoms, 12 k-points) on 16 vCPUs, summing to 4.4 min.", "r²SCAN single point, 8 runs: from 7 s (10 atoms, 96 k-points) to 69 s (30 atoms, 16 k-points, cell with vacuum) on 4 vCPUs (Intel Xeon), summing to 4.1 min.", "r²SCAN relaxation in a fixed cell, 8 runs (cell with vacuum): from 10 s (30 atoms, 9 k-points, 5 steps) to 92 s (40 atoms, 6 k-points, 6 steps) on 16 vCPUs, summing to 6.0 min.", "r²SCAN single point with band energies, 4 runs (cell with vacuum): from 48 s (50 atoms, 16 k-points, bands at 16 k-points) to 96 s (80 atoms, 8 k-points, bands at 14 k-points) on 16 vCPUs (Intel Xeon), summing to 4.5 min.", "r²SCAN single point with band energies, 2 runs (10 atoms, bands at 1 k-point): 3 s (3×3×3 k-mesh) and 4 s (4×4×4 k-mesh) on 4 vCPUs (Intel Xeon).", "HSE06 single point with band energies (10 atoms, 3×3×3 k-mesh, bands at 3 k-points): 13 s on 16 vCPUs (Intel Xeon).", "HSE06 single point, 4 runs (4 k-points, cell with vacuum): from 18 s (30 atoms) to 1.8 min (60 atoms) on 16 vCPUs, summing to 3.2 min.", "Together these used 7.4 vCPU-hours.", "These runs were for 4 cuts of its faces together."]}}